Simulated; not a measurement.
{"title": "Later ligand exchange, on amorphous InGaZnO₄ with 6.9 OH per nm²: first Si₂Cl₆ binds at O–H and loses Cl as HCl; and in this step the grafted group loses Cl as HCl to another O–H", "sort": "later ligand exchange", "process": "Steps of this sort occur in a precursor's half-cycle of atomic layer deposition. These molecules and this surface are one of many combinations that were calculated for comparison, and need not be a working process.", "equation": "O–H* + O–Si(SiCl₃)Cl₂* → (O)₂Si(SiCl₃)Cl* + HCl", "notation": "A star marks what is bound to the surface. The atoms before a grafted atom count the surface's hydrogens that its ligands have taken, and it may be bonded to more. SiCl₃ is trichlorosilyl.", "surface": "amorphous InGaZnO₄ with 6.9 OH per nm², carrying the product of O–H* + Si₂Cl₆ → O–Si(SiCl₃)Cl₂* + HCl. Its Si atom is bonded to one O of the face's own", "molecules": ["Si₂Cl₆, hexachlorodisilane (HCDS)", "HCl, hydrogen chloride"], "series": [{"series": "on several surfaces: first Si₂Cl₆ binds at X–H and loses Cl as HCl; and in this step the grafted group loses Cl as HCl to another X–H", "what_changes": "the surface", "here": "amorphous InGaZnO₄ with 6.9 OH per nm²"}, {"series": "on amorphous InGaZnO₄ with 6.9 OH per nm²: first a precursor of Si binds at O–H and loses Cl as HCl; and in this step the grafted group loses Cl as HCl to another O–H", "what_changes": "the rest of the precursor", "here": "Si₂Cl₆"}, {"series": "on amorphous InGaZnO₄ with 6.9 OH per nm²: Si₂Cl₆ loses one Cl after another, the first as it arrives from the gas", "what_changes": "the number of ligands already lost", "here": 1}], "method": {"slab": "The slab was cut from a glass that the learned potential PET-MAD-S 1.6 quenched from the melt, and that r²SCAN+rVV10 relaxed to zero stress. Its lower part is held, and carries three split water molecules. That potential placed the water, and annealed the slab, and r²SCAN+rVV10 then chose among several forms. This is one patch of 1.2 nm² of one glass, whose sites differ from each other and from other patches'. For this record DFT relaxed all but the 49 held atoms of the slab's 111 (Ga₁₂In₁₂Zn₁₂Si₂H₁₃O₅₅Cl₅), in a periodic cell of 10.83 by 10.76 Å at 88° (1.16 nm²) that is 27.5 Å high.", "dft": "Plane-wave PAW DFT in our DFT code, with a cutoff of 540 eV (around which the plane waves fade out), the Γ point alone, Gaussian smearing of 0.01 eV and a dipole correction. Each gas is one molecule in a box, at the same cutoff. Structures were converged on r²SCAN+rVV10's own forces, to 0.03 eV/Å unless a doubt says otherwise, by our optimiser, in which a learned potential only chooses the next point. Each energy is then a single point with a search for lower electronic states, magnetic ones included. The values in HSE06-D3(BJ), rev-vdW-DF2, RPBE and ωB97M-V are such single points on r²SCAN+rVV10's structures, and not those methods' own minima or saddles. RPBE has no dispersion term, so can put a state that dispersion binds, as it does a large adsorbed molecule, far too high.", "search": "Paths were searched with the potential PET-MAD (PET-MAD-S 1.6, learned from r²SCAN without spin), with D3(BJ) added. From 22 choices of reacting atoms it relaxed 224 poses with the bonds half made, tried to climb from 34 of them to saddles, and drove the bonds from 20 other starts, and found 21 paths, repeats included. The choices were of these sorts: at an OH bonded to one Ga, with that group's own hydrogen; at an OH bonded to one Ga and one In, with that group's own hydrogen; at an OH bonded to two Zn, with that group's own hydrogen; at an OH bonded to two Zn, with the proton of a neighbour, an OH bonded to one Ga; at an OH bonded to one Ga and one In, with the proton of a neighbour, an OH bonded to one Ga and one In; at an OH bonded to one Ga, with the proton of a neighbour, an OH bonded to two Zn; at an O atom bonded to two Ga and one Zn, with the proton of a neighbour, an OH bonded to one Ga; at an O atom bonded to three Ga, with the proton of a neighbour, an OH bonded to one Ga and one In. A second learned potential made 185 further searches for saddles. The path that is given began as the second potential's proposal. 6 of the lowest paths were then tried in DFT. The record gives one that runs downhill from the gas if there is one, and otherwise the lowest, preferring those without side reactions. Each saddle has a negative curvature in DFT, and was followed down on both sides. A lower path, or another reaction altogether, may exist.", "zero_point_terms": "They are harmonic, from the vibrations of 8 atoms at and around the reacting bonds, with all the others held. Each is for r²SCAN+rVV10's own states, and needn't suit a method whose value is between others.", "warnings": "The optimiser's points go through the program's interface for dynamics, which can warn of a trajectory's energy whenever the search jumps to an unrelated structure. A real change of electronic state at a given structure shows against its single point, and is then listed as a doubt."}, "known_errors": ["This sort of step missed our check against measurements. Against 4 measured apparent activation energies, of silanes with silica's OH and of water with Al–CH₃, with zero-point terms added, r²SCAN+rVV10 was off by 0.27 eV on average (31% of their mean size), and too low in 2. On the same structures the error was 0.26 eV (30%) in HSE06-D3(BJ), 0.28 eV (33%) in rev-vdW-DF2, 0.48 eV (56%) in RPBE. Of 5 differences over 0.3 eV between those cases, r²SCAN+rVV10 had the right sign in 3, and was off by 0.45 eV (55%) on average. One reference was measured in supercritical CO₂, and one is our slope through two measured rates. No barrier of a metal precursor, or on a nitride, was checked. As a rough test of energies, one molecule's ligand exchanges in r²SCAN+rVV10 released this share of a whole cycle's measured heat, which includes the film's condensation: 72% for Al₂O₃.", "In 97 random steps of this kind, searched with one potential, a second search with twice the tries found a path more than 0.1 eV lower, or one with no barrier, in 16, where barriers averaged 0.9 eV. Three slower ones hadn't ended, and neither search can find a mechanism that wasn't among its routes.", "On our structures, mostly of non-metals, VASP's single points repeated 133 of r²SCAN+rVV10's barriers to 0.008 eV on average (1% of their mean size), and 159 reaction energies to 0.012 eV (1%). A finer k-mesh moved such values by under 0.01 eV on average (under 1%), and by 0.17 eV at most.", "Energies are electronic ones, extrapolated to no smearing, with no zero-point, thermal or entropy terms and no spin–orbit coupling. They hold for this slab and coverage, and the slab's size wasn't varied for this case."], "doubts": ["Some of these results are doubtful; see the notes after them."], "reacting_bonds": {"site_and_mechanism": "at an OH bonded to one Ga, with that group's own hydrogen", "bonds_to_form": ["H98–Cl110", "Si105–O97"], "bonds_to_break": ["O97–H98", "Si105–Cl110"]}, "outcome": "Two saddles were found on the path. The path's largest rise is from the path's end to the products apart.", "values": [{"quantity": "barrier", "definition": "The energy of saddle 1 less that of the surface before the step. It's the path's largest rise from a minimum to a later saddle. The path itself starts 0.03 eV above the latter, and no barrier between those two was calculated.", "eV": {"r²SCAN+rVV10": 0.34, "HSE06-D3(BJ)": 0.36, "rev-vdW-DF2": 0.38, "RPBE": 0.56, "ωB97M-V": 0.34}, "agreement": "The slab's 4 methods with dispersion span 0.04 eV, or 12% of r²SCAN+rVV10's value.", "zero_point_term_to_add_eV": {"r²SCAN+rVV10": -0.01}}, {"quantity": "reverse barrier", "definition": "The energy of saddle 1 less that of the path's end. It's the largest such rise on the way back from the path's end.", "eV": {"r²SCAN+rVV10": 0.56, "HSE06-D3(BJ)": 0.58, "rev-vdW-DF2": 0.57, "RPBE": 0.6, "ωB97M-V": 0.49}, "agreement": "The slab's 4 methods with dispersion span 0.09 eV, or 16% of r²SCAN+rVV10's value.", "zero_point_term_to_add_eV": {"r²SCAN+rVV10": 0.05}}, {"quantity": "largest rise", "definition": "Each method's own largest rise from one state to a later one, between the reactants and the products, among the states that it calculated. In r²SCAN+rVV10 it's from the path's end to the products apart.", "eV": {"r²SCAN+rVV10": 0.47, "HSE06-D3(BJ)": 0.5, "rev-vdW-DF2": 0.45, "RPBE": 0.56, "ωB97M-V": 0.4}, "agreement": "The slab's 4 methods with dispersion span 0.10 eV, or 21% of r²SCAN+rVV10's value.", "zero_point_term_to_add_eV": {"r²SCAN+rVV10": -0.05}}, {"quantity": "reaction energy", "definition": "The energy of the products apart less that of the surface before the step. It's negative where the step releases energy. The surface after was relaxed from this path's end, and may not be in its lowest form.", "eV": {"r²SCAN+rVV10": 0.26, "HSE06-D3(BJ)": 0.28, "rev-vdW-DF2": 0.25, "RPBE": 0.08, "ωB97M-V": 0.25}, "agreement": "The slab's 4 methods with dispersion agree on the sign, and span 0.03 eV, or 12% of r²SCAN+rVV10's value. RPBE, without dispersion, has the same sign as r²SCAN+rVV10.", "zero_point_term_to_add_eV": {"r²SCAN+rVV10": -0.11}}, {"quantity": "reaction energy before anything leaves", "definition": "The energy of the path's end less that of the surface before the step.", "eV": {"r²SCAN+rVV10": -0.22, "HSE06-D3(BJ)": -0.21, "rev-vdW-DF2": -0.2, "RPBE": -0.04, "ωB97M-V": -0.15}, "agreement": "The slab's 4 methods with dispersion agree on the sign, and span 0.07 eV, or 32% of r²SCAN+rVV10's value. RPBE, without dispersion, has the same sign as r²SCAN+rVV10.", "zero_point_term_to_add_eV": {"r²SCAN+rVV10": -0.06}}, {"quantity": "desorption energy of what leaves", "definition": "The energy of the products apart less that of the path's end. It includes the surface's relaxation afterwards, and no barrier to it was searched for.", "eV": {"r²SCAN+rVV10": 0.47, "HSE06-D3(BJ)": 0.5, "rev-vdW-DF2": 0.45, "RPBE": 0.12, "ωB97M-V": 0.4}, "agreement": "The slab's 4 methods with dispersion agree on the sign, and span 0.10 eV, or 21% of r²SCAN+rVV10's value. RPBE, without dispersion, has the same sign as r²SCAN+rVV10.", "zero_point_term_to_add_eV": {"r²SCAN+rVV10": -0.05}}], "rate_constants": {"about": "log₁₀ of rates in s⁻¹ over one saddle at one site, by harmonic transition-state theory. Each takes its method's energies, and r²SCAN+rVV10's quantum vibrations of the atoms that the zero-point terms cover, with those under 50 cm⁻¹ raised to that. The spread is that of the methods with dispersion. It isn't the whole error, since tunnelling, other paths, anharmonic motion and the other atoms' entropy are left out. None is given where a barrier is too low for the theory, or from a molecule that the method binds by under 3kT. They haven't been checked against measurements, and aren't rates of growth or etching.", "tables": [{"of": "From the surface before the step over saddle 1. Another stretch of the step rises by more than this barrier, so the whole step can be slower.", "rates": [{"celsius": 100, "log10_per_second": {"r²SCAN+rVV10": 7.9, "HSE06-D3(BJ)": 7.7, "rev-vdW-DF2": 7.5, "RPBE": 5.0, "ωB97M-V": 7.9}, "spread_in_decades": 0.4}, {"celsius": 200, "log10_per_second": {"r²SCAN+rVV10": 8.9, "HSE06-D3(BJ)": 8.7, "rev-vdW-DF2": 8.5, "RPBE": 6.6, "ωB97M-V": 8.9}, "spread_in_decades": 0.4}, {"celsius": 300, "log10_per_second": {"r²SCAN+rVV10": 9.5, "HSE06-D3(BJ)": 9.4, "rev-vdW-DF2": 9.2, "RPBE": 7.6, "ωB97M-V": 9.6}, "spread_in_decades": 0.4}, {"celsius": 400, "log10_per_second": {"r²SCAN+rVV10": 10.0, "HSE06-D3(BJ)": 9.9, "rev-vdW-DF2": 9.7, "RPBE": 8.4, "ωB97M-V": 10.0}, "spread_in_decades": 0.3}]}, {"of": "Backwards from the path's end over saddle 1. The molecule can desorb instead, so this doesn't rank gases by how readily they react.", "rates": [{"celsius": 100, "log10_per_second": {"r²SCAN+rVV10": 4.2, "HSE06-D3(BJ)": 4.0, "rev-vdW-DF2": 4.0, "RPBE": null, "ωB97M-V": 5.1}, "spread_in_decades": 1.1}, {"celsius": 200, "log10_per_second": {"r²SCAN+rVV10": 6.0, "HSE06-D3(BJ)": 5.9, "rev-vdW-DF2": 5.9, "RPBE": null, "ωB97M-V": 6.8}, "spread_in_decades": 0.9}, {"celsius": 300, "log10_per_second": {"r²SCAN+rVV10": 7.2, "HSE06-D3(BJ)": 7.1, "rev-vdW-DF2": 7.1, "RPBE": null, "ωB97M-V": 7.8}, "spread_in_decades": 0.7}, {"celsius": 400, "log10_per_second": {"r²SCAN+rVV10": 8.1, "HSE06-D3(BJ)": 7.9, "rev-vdW-DF2": 8.0, "RPBE": null, "ωB97M-V": 8.6}, "spread_in_decades": 0.7}]}]}, "notes": ["Where two minima follow each other on the path, the saddle between them wasn't located. They can differ in conformation or in bonding.", "A separate search over sites and conformers found no product of this equation alone that lies more than 0.05 eV below this path's."], "states": {"about": "All of these are r²SCAN+rVV10's, unless a key names another method. An atom's number is its place in the cell, and a bonded neighbour is any atom within about 1.3 times the sum of the covalent radii, which at a saddle can be a mere contact. Energies count from the surface before the step, with any arriving gas far away. An imaginary wavenumber is from DFT's curvature along a direction that the optimiser's model gave, so its size is a lower limit. Stiff vibrations are the harmonic ones above 1300 cm⁻¹, of the atoms around the reacting bonds alone. Bader's charges are left out where their basins were doubtful, and on a slab with covalent bonds between like atoms, where their signs can mislead. Löwdin's are on another scale, and are too positive by the electrons that their orbitals miss, as their mean shows. A slab's gap and edges are those of the whole thin slab at its k-points, surface states and underside included, so they aren't the material's own. Where a molecule has no bound empty level, its LUMO is a state of its box. The dipole is the whole cell's, and is positive where its positive end is on top.", "in_order": [{"state": "the surface before the step", "is": "a minimum", "energy_eV": 0.0, "lengths_Å": {"H98–Cl110": 4.14, "Si105–O97": 3.41, "O97–H98": 0.96, "Si105–Cl110": 2.07}, "stiff_vibrations_per_cm": [3822], "bonded_neighbours_Å": {"O97": "H98 0.96, Ga83 1.82", "H98": "O97 0.96", "Si105": "O66 1.59, Cl110 2.07, Cl111 2.07, Si107 2.35", "Cl110": "Si105 2.07"}, "bader_charges_e": {"O97": -1.24, "H98": 0.57, "Si105": 2.46, "Cl110": -0.78}, "loewdin_charges_e": {"O97": -0.77, "H98": 0.4, "Si105": 1.1, "Cl110": -0.18, "mean of all atoms": 0.05}, "gap_eV": {"r²SCAN+rVV10": 1.87, "HSE06-D3(BJ)": 3.01}, "band_edges_from_the_vacuum_eV": {"r²SCAN+rVV10": {"highest_filled": -6.2, "lowest_empty": -4.33}, "HSE06-D3(BJ)": {"highest_filled": -7.03, "lowest_empty": -4.02}}, "dipole_e_Å": -0.57}, {"state": "the path's start", "is": "a minimum", "energy_eV": 0.03, "lengths_Å": {"H98–Cl110": 4.13, "Si105–O97": 4.09, "O97–H98": 0.96, "Si105–Cl110": 2.04}}, {"state": "saddle 1", "is": "a saddle", "energy_eV": 0.34, "lengths_Å": {"H98–Cl110": 2.57, "Si105–O97": 2.31, "O97–H98": 0.96, "Si105–Cl110": 2.08}, "angles_deg": {"O97–H98–Cl110": 94, "Si105–Cl110–H98": 73, "H98–O97–Si105": 110, "Cl110–Si105–O97": 80}, "imaginary_wavenumber_per_cm": 96, "stiff_vibrations_per_cm": [3818], "bonded_neighbours_Å": {"O97": "H98 0.96, Ga83 1.85", "H98": "O97 0.96", "Si105": "O66 1.60, Cl110 2.08, Cl111 2.10, Si107 2.35", "Cl110": "Si105 2.08"}, "bader_charges_e": {"O97": -1.28, "H98": 0.59, "Si105": 2.85, "Cl110": -0.77}, "loewdin_charges_e": {"O97": -0.73, "H98": 0.41, "Si105": 1.15, "Cl110": -0.24, "mean of all atoms": 0.04}, "gap_eV": {"r²SCAN+rVV10": 1.88, "HSE06-D3(BJ)": 3.03}, "dipole_e_Å": -0.65}, {"state": "intermediate 1", "is": "a minimum", "energy_eV": 0.27, "lengths_Å": {"H98–Cl110": 2.35, "Si105–O97": 1.89, "O97–H98": 0.97, "Si105–Cl110": 2.15}}, {"state": "intermediate 2", "is": "a minimum", "energy_eV": 0.07, "lengths_Å": {"H98–Cl110": 2.27, "Si105–O97": 1.78, "O97–H98": 0.97, "Si105–Cl110": 2.22}}, {"state": "saddle 2", "is": "a saddle", "energy_eV": 0.16, "lengths_Å": {"H98–Cl110": 1.88, "Si105–O97": 1.74, "O97–H98": 1.02, "Si105–Cl110": 2.67}, "angles_deg": {"O97–H98–Cl110": 136, "Si105–Cl110–H98": 52, "H98–O97–Si105": 98, "Cl110–Si105–O97": 72}, "imaginary_wavenumber_per_cm": 119, "stiff_vibrations_per_cm": [2777], "bonded_neighbours_Å": {"O97": "H98 1.02, Si105 1.74, Ga83 1.94", "H98": "O97 1.02", "Si105": "O66 1.59, O97 1.74, Cl111 2.17, Cl110 2.67, Si107 2.33", "Cl110": "Si105 2.67"}, "bader_charges_e": {"O97": -1.45, "H98": 0.62, "Si105": 2.42, "Cl110": -0.71}, "loewdin_charges_e": {"O97": -0.68, "H98": 0.38, "Si105": 1.21, "Cl110": -0.49, "mean of all atoms": 0.04}, "gap_eV": {"r²SCAN+rVV10": 1.87, "HSE06-D3(BJ)": 3.02}, "dipole_e_Å": -0.92}, {"state": "the path's end", "is": "a minimum", "energy_eV": -0.22, "lengths_Å": {"H98–Cl110": 1.33, "Si105–O97": 1.63, "O97–H98": 1.65, "Si105–Cl110": 3.97}, "stiff_vibrations_per_cm": [2251], "bonded_neighbours_Å": {"O97": "Si105 1.63, Ga83 1.87", "H98": "Cl110 1.33", "Si105": "O66 1.60, O97 1.63, Cl111 2.10, Si107 2.33", "Cl110": "H98 1.33"}, "loewdin_charges_e": {"O97": -0.78, "H98": 0.26, "Si105": 1.26, "Cl110": -0.25, "mean of all atoms": 0.04}, "gap_eV": {"r²SCAN+rVV10": 1.87, "HSE06-D3(BJ)": 3.02}, "dipole_e_Å": -0.66}, {"state": "the surface after the step", "is": "a minimum", "lengths_Å": {"Si105–O97": 1.6}, "bonded_neighbours_Å": {"O97": "Si105 1.60, Ga83 1.84", "Si105": "O97 1.60, O66 1.61, Cl111 2.12, Si107 2.33"}, "loewdin_charges_e": {"O97": -0.79, "Si105": 1.27, "mean of all atoms": 0.05}, "gap_eV": {"r²SCAN+rVV10": 1.89, "HSE06-D3(BJ)": 3.04}, "band_edges_from_the_vacuum_eV": {"r²SCAN+rVV10": {"highest_filled": -6.13, "lowest_empty": -4.24}, "HSE06-D3(BJ)": {"highest_filled": -6.97, "lowest_empty": -3.93}}, "dipole_e_Å": -0.51}, {"state": "the leaving gas", "is": "a molecule of HCl", "lengths_Å": {"H98–Cl110": 1.28}, "stiff_vibrations_per_cm": [2971], "bonded_neighbours_Å": {"H98": "Cl110 1.28", "Cl110": "H98 1.28"}, "bader_charges_e": {"H98": 0.29, "Cl110": -0.29}, "loewdin_charges_e": {"H98": 0.28, "Cl110": -0.19, "mean of all atoms": 0.05}, "homo_lumo_gap_eV": {"r²SCAN+rVV10": 7.77, "HSE06-D3(BJ)": 8.29}}]}, "structures": {"about": "Positions in Å of the reacting groups and the atoms that hold them, with the vacuum along +z. The slab is periodic in its plane, so two bonded atoms may be printed a cell apart. The minima and saddles are r²SCAN+rVV10's.", "the path's start": "O66 7.57 5.77 18.05; Ga83 6.90 9.22 15.65; O97 5.59 9.44 16.88; H98 5.58 10.32 17.28; Si105 6.03 5.69 18.42; Si107 5.60 3.58 19.34; Cl110 5.45 7.06 19.81; Cl111 4.88 6.01 16.72", "saddle 1": "O66 7.50 6.60 17.98; Ga83 7.05 9.11 15.55; O97 6.09 8.75 17.09; H98 5.96 9.47 17.72; Si105 5.92 6.71 18.16; Si107 5.62 4.68 19.32; Cl110 5.00 7.94 19.55; Cl111 4.82 6.21 16.44", "saddle 2": "O66 7.33 6.36 17.83; Ga83 7.08 9.14 15.45; O97 6.04 8.83 17.06; H98 6.44 9.39 17.82; Si105 6.04 7.30 17.88; Si107 4.46 7.15 19.58; Cl110 7.37 9.03 19.42; Cl111 4.83 6.34 16.34", "the path's end": "O66 7.28 6.39 17.81; Ga83 7.06 9.13 15.54; O97 6.12 8.76 17.12; H98 6.65 9.85 18.24; Si105 5.93 7.23 17.63; Si107 4.53 7.13 19.49; Cl110 7.26 10.67 19.09; Cl111 4.78 6.21 16.19"}, "notes_on_the_results": {"doubts": ["The step draws O66 and O97, which are to hold Si105, from 3.8 to 2.7 Å apart. Its energies include any strain of that, and may be far lower at a closer pair."]}, "run_times": ["search for the lowest product with the learned potential PET-MAD and D3(BJ), 2 runs (111 to 113 atoms): 601 to 710 s each on 16 vCPUs (AMD EPYC).", "first guesses at the step's saddles with the learned potential PET-MAD and D3(BJ), 2 runs (111 to 113 atoms): 403 to 547 s each on 16 vCPUs (AMD EPYC, Intel Xeon).", "relaxations with a learned potential, and not DFT, 2 runs (109 to 111 atoms): 30 to 34 s each on one shared H100.", "checks of the proposed structures with the learned potential PET-MAD and D3(BJ), 3 runs (111 to 113 atoms): 29 to 198 s each on 8 vCPUs (AMD EPYC, Intel Xeon).", "r²SCAN+rVV10 relaxation in our DFT code, with the learned potential PET-MAD choosing the steps, 11 runs (105 to 111 atoms): 38 to 130 s each on 16 vCPUs (AMD EPYC, Intel Xeon).", "r²SCAN+rVV10 single point in our DFT code, with a search for lower electronic states, 17 runs (105 to 111 atoms): 55 to 161 s each on 16 vCPUs (AMD EPYC, Intel Xeon).", "r²SCAN+rVV10 relaxation of a molecule in our DFT code, with the learned potential PET-MAD choosing the steps, 2 runs (2 to 8 atoms): 18 to 23 s each on 8 vCPUs (AMD EPYC).", "r²SCAN+rVV10 single point of a molecule in our DFT code, with a search for lower electronic states, 2 runs (2 to 8 atoms): 25 to 37 s each on 8 vCPUs (AMD EPYC, Intel Xeon).", "search for the step's paths with the learned potential PET-MAD and D3(BJ) (111 atoms): 9,957 s on 16 vCPUs (AMD EPYC).", "searches for saddles and their ends with a learned potential, and not DFT, 3 runs (111 atoms): 17 to 891 s each on one shared H100.", "turning groups about their bonds, with no energies: 3 s on 4 vCPUs (Intel Xeon).", "r²SCAN+rVV10 search for saddles and their ends in our DFT code, with the learned potential PET-MAD choosing the steps (111 atoms): 2,834 s on 16 vCPUs (Intel Xeon).", "rev-vdW-DF2 single point of a molecule in our DFT code, with a search for lower electronic states (2 atoms): 44 s on 8 vCPUs (Intel Xeon).", "RPBE single point of a molecule in our DFT code, with a search for lower electronic states (2 atoms): 28 s on 8 vCPUs (Intel Xeon).", "HSE06-D3(BJ) single point of a molecule in our DFT code, with a search for lower electronic states (2 atoms): 37 s on 8 vCPUs (Intel Xeon).", "ωB97M-V single point of a molecule in our DFT code, with a search for lower electronic states (2 atoms): 88 s on 8 vCPUs (Intel Xeon).", "rev-vdW-DF2 single point in our DFT code, with a search for lower electronic states (111 atoms): 56 s on 16 vCPUs (AMD EPYC).", "RPBE single point in our DFT code, with a search for lower electronic states (111 atoms): 61 s on 16 vCPUs (Intel Xeon Platinum 8488C).", "HSE06-D3(BJ) single point in our DFT code, with a search for lower electronic states (111 atoms): 24 s on one H100.", "ωB97M-V single point in our DFT code, with a search for lower electronic states (111 atoms): 28 s on one H100.", "rev-vdW-DF2 single points on 4 structures in our DFT code, with a search for lower electronic states (111 atoms): 231 s on 16 vCPUs (Intel Xeon).", "RPBE single points on 4 structures in our DFT code, with a search for lower electronic states (111 atoms): 227 s on 16 vCPUs (Intel Xeon).", "HSE06-D3(BJ) single points on 4 structures in our DFT code, with a search for lower electronic states (111 atoms): 62 s on one H100.", "ωB97M-V single points on 4 structures in our DFT code, with a search for lower electronic states (111 atoms): 131 s on one H100.", "r²SCAN+rVV10 force constants by finite differences in our DFT code, 5 runs (109 to 111 atoms): 413 to 1,466 s each on 16 vCPUs (AMD EPYC, Intel Xeon).", "r²SCAN+rVV10 force constants by finite differences in our DFT code (2 atoms): 88 s on 8 vCPUs (Intel Xeon)."]}